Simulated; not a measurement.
{"formula": "NiHfF6", "space_group": "R-3", "property": "magnetic ordering temperature, exchange couplings and magnons", "method": {"name": "r²SCAN+U (U = 2.4 eV on Ni) fit to collinear orders' energies, with a classical Monte Carlo", "program": "The DFT code and UppASD 6.0.2", "known_error": "On oxides and fluorides with a U it was mostly too low, and came within a quarter of the measured ordering temperature for 7 of 9 in our first test but only 1 of 11 in a second, where it gave 0.1 to 2 times the measured one, and it was far too high for a ferromagnetic iodide."}, "notes": ["The couplings are from the energies of collinear orders, with the relaxed crystal held. 18 runs were made, in cells of up to 32 atoms. The k-meshes have 24 to 49 points.", "The magnons are from linear spin-wave theory without anisotropy.", "The Curie–Weiss temperature is much rougher than an ordering temperature, and can have the wrong sign where couplings compete.", "A coupling's neighbours are the number of such pairs that an atom of its first site has, on average.", "With the same couplings, quantum spins S would have mean-field and Curie–Weiss temperatures (S + 1)/S times as large as these classical ones.", "With a U the couplings and magnons may still be too strong. Classical spins order too low, which can hide that in the temperature.", "The values leave out spin–orbit coupling.", "The remaining notes are on the crystal's structure and ground state.", "In our tests on five chlorides and bromides, the gap in r²SCAN with a U was up to 1.5 eV too narrow. We have tested no fluoride, whose gap may be several eV too narrow.", "r²SCAN+U can choose the wrong magnetic order, or give one to a crystal that really has none."], "values": {"neel_temperature_K": 3.4, "mean_field_temperature_K": 4.5, "curie_weiss_temperature_K": -4.6, "model_keeps_the_order": true, "magnon_bandwidth_meV": 1.2, "fastest_magnon_speed_km_per_s": 0.81, "mean_spins_with_what_they_induce_μB": {"Ni": 2.0}, "chief_couplings": [{"pair": "Ni–Ni", "distance_Å": 5.31, "neighbours": 6, "spins": "67% opposed", "J_meV": -0.02}, {"pair": "Ni–Ni", "distance_Å": 5.56, "neighbours": 6, "spins": "33% opposed", "J_meV": 0.0}, {"pair": "Ni–Ni", "distance_Å": 7.69, "neighbours": 6, "spins": "opposed", "J_meV": -0.19}]}, "structure": {"cell": {"a": 5.307, "c": 13.925}, "sites": [["Ni", "3a", 0, 0, 0], ["Hf", "3b", 0, 0, 0.5], ["F", "18f", -0.0011, 0.3951, 0.2498]], "relaxed_in": "r²SCAN+U (U = 2.4 eV on Ni)", "starting_structure": "a calculated one, made by putting other elements into a structure from the Materials Project or the Crystallography Open Database and relaxing it with the learned potential PET-OMat"}, "ground_state": {"method": "r²SCAN+U", "program": "dft", "energy_above_hull_meV_per_atom": 13, "magnetic_order": "antiferromagnetic"}, "notes_on_the_results": {"notes": ["They are fitted to E = −Σ J e·e over pairs of unit vectors, so a positive J favours parallel spins. There are 6 couplings, out to 9.3 Å, which take in those of longer bonds. Of the couplings, 3 are too small to tell from none, and taken as none. The fit misses the energies by 0.00 meV per spin, where those energies span 1.2 meV per spin.", "All of one atom's couplings add up to: Ni +1.15 meV. In such a sum each counts as positive where it favours this order. In the model, parallel spins lie 1.2 meV per spin above this order, with the structure held.", "In the model this order is stable against every small turn, so no spiral, canting or other order lies lower."]}, "run_times": {"this_property": ["r²SCAN+U single point, 16 runs (spin-polarised): from 7 s to 22 s (both of those: 32 atoms, 24 k-points) on 16 vCPUs (AMD EPYC), summing to 3.6 min.", "r²SCAN+U single point, 2 runs (16 atoms, 49 k-points, spin-polarised): 13 to 15 s each on 4 vCPUs (AMD EPYC).", "UppASD, classical Heisenberg Monte Carlo temperature scan with the model's ground state and spin waves (2 spins and 18 couplings per cell, supercells of some thousands of spins): 33 s on 16 vCPUs (AMD EPYC).", "Together these used 69 vCPU-minutes."]}}